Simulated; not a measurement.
{"step": "CH2CC* + O* → CHCC* + OH*", "face": "Ru(10-15)", "about": "Part of a network of reactions for the thermal atomic layer deposition of Ru on itself. The slab was cut from the crystal at rev-vdW-DF2's lattice (a = 2.711, c = 4.276 Å), and is 7.2 Å thick, with its lowest 50% of atoms held. It has narrow (0001) terraces, between steps of both close-packed sorts. In rev-vdW-DF2's tests of this slab with Cl, CO and an adatom, a finer k-mesh than the energies' moved an energy of adsorption by up to 0.01 eV (0.6%), a wider cell (where the site was the same) by 0.01 eV (0.6%), and more held layers by 0.13 eV (7.0%), where the percentages are of those energies' mean size.", "method": "Plane-wave PAW DFT in our DFT code. rev-vdW-DF2 made the structures and vibrations, from starts that learned potentials proposed, and r²SCAN+rVV10, optB88-vdW and RPBE are single points on those structures. optB88-vdW is close kin to rev-vdW-DF2, so their agreement shows little, and RPBE has no dispersion, so it binds large fragments too weakly. A star marks what is adsorbed. Each fragment is alone in its cell on a clean face, where a film that grows is crowded and rough. Energies are electronic, with no zero-point energy unless they say so. The slab is Ru80, with its lowest 40 atoms held, in a cell of 1.35 nm² by 22.5 Å, with a dipole correction. Its k-mesh is 2×2 shifted for structures and 3×3 for energies, which are extrapolated from a Gaussian smearing of 0.2 eV. Each energy had a search for lower electronic states. rev-vdW-DF2's also tested for a magnet, and the other methods have spin only where it found one. Wavenumbers are with the slab held still, so by the reduced mass the stretch of a bond to one of its atoms is too low, by up to about half where that atom is much the lighter. Reactants and products are each at their lowest found, and apart, from runs that aren't among those timed here. Atoms count as bonded within 1.22 times the sum of their covalent radii plus 0.1 Å, and hollows of different stacking aren't told apart.", "search": "The learned potential PET-MAD began 18 scans and 40 guesses with the bonds half made, and refined the lowest, which it also tried at 24 other places. Another learned potential climbed from 32 copies of the lowest tops. DFT tried 4 of the lowest paths, and a lower one may exist. Moves between sites and conformers are taken to be faster than the step. One calculator jumped between all these structures, which is the likely cause of any warning on its trajectory's energy.", "known_errors": ["Against 15 barriers of small molecules on Ru, Rh, Ir and NiAl, derived from measurements (three are those of functionals that match molecular beams, one of them RPBE), the mean absolute error was 0.41 eV (46% of the mean size) in rev-vdW-DF2, 0.50 (55%) in r²SCAN+rVV10, 0.35 (39%) in optB88-vdW and 0.16 (18%) in RPBE. On average rev-vdW-DF2 put the 7 from the gas 0.56 eV (77%) too low, the 5 splittings on the surface 0.29 eV (31%) too low and the 3 recombinations 0.28 eV (22%) too high. In rev-vdW-DF2, 29 differences between them of over 0.2 eV (0.87 on average) were 58% off, and 86% had the right sign. So rev-vdW-DF2 missed our pass mark (0.2 eV and 25%, with differences under 50% off and 85% right in sign). RPBE met it. Trends between faces are barely tested. No measured case had a halogen, a precursor or a large ligand, or was on Mo or a silicide.", "A random 162 steps were searched again on PET-MAD alone, about three times as hard and from another seed. In rev-vdW-DF2 its top was over 0.1 eV lower (about 14% of a typical barrier) in 24, and that much higher in 11. Only 10 of the lower ones were converged saddles that lead to the products, and those were at most 0.5 eV lower.", "As a test of the program alone, VASP made r²SCAN+rVV10 single points on the same structures for 1099 steps of smaller fragments without spin. Its barriers differed from our DFT code's by a mean 0.004 eV (0.6% of their mean size), and by at most 0.03."], "outcome": "The top is a saddle that was converged on DFT's forces, with a negative curvature along its mode. DFT relaxations from its two sides gave the structures before and after it. Those could stop at 0.05 eV/Å, so either may be a shelf and no true minimum.", "top_above_the_reactants_eV": {"rev-vdW-DF2": 1.85, "r²SCAN+rVV10": 1.99, "optB88-vdW": 1.92, "RPBE": 2.07, "range": "0.22 eV, 11% of their mean size (0.14 eV without RPBE)"}, "reaction_energy_eV": {"rev-vdW-DF2": 0.56, "r²SCAN+rVV10": 0.54, "optB88-vdW": 0.59, "RPBE": 0.57, "range": "0.05 eV, 9% of their mean size (0.05 eV without RPBE)", "signs": "agree"}, "rates": {"about": "By transition-state theory, at kT/h over the highest in free energy of the top and the two sides, with no tunnelling, diffusion or count of equivalent paths. Where two fragments meet, a constant is per site, and is to be multiplied by both coverages. The adsorbate's atoms vibrate harmonically on a rigid slab, with imaginary modes and those under 50 cm⁻¹ raised to that, which understates the entropy of what is loosely bound.", "°C": [200, 300, 400], "forward": {"rev-vdW-DF2_zero_point_change_to_the_top_eV": -0.18, "rev-vdW-DF2_prefactor_over_the_top_at_300_°C_per_s": "1.0e+13", "log10_rate_constant_per_s": {"rev-vdW-DF2": [-4.8, -1.7, 0.6], "r²SCAN+rVV10": [-6.3, -2.9, -0.5], "optB88-vdW": [-5.6, -2.3, 0.1], "RPBE": [-7.2, -3.7, -1.1], "range": [2.4, 2.0, 1.7], "range_without_RPBE": [1.5, 1.2, 1.1]}}, "backward": {"rev-vdW-DF2_zero_point_change_to_the_top_eV": -0.14, "rev-vdW-DF2_prefactor_over_the_top_at_300_°C_per_s": "1.9e+12", "log10_rate_constant_per_s": {"rev-vdW-DF2": [0.0, 2.2, 3.7], "r²SCAN+rVV10": [-1.7, 0.7, 2.5], "optB88-vdW": [-0.4, 1.8, 3.4], "RPBE": [-2.2, 0.3, 2.1], "range": [2.2, 1.9, 1.6], "range_without_RPBE": [1.7, 1.5, 1.2]}}}, "in_rev-vdW-DF2": {"apart": {"CH2CC*": "C to 3 Ru; C to 2 Ru; C to 1 Ru", "O*": "O to 2 Ru", "CHCC*": "C to 3 Ru; C to 2 Ru (×2)", "OH*": "O to 2 Ru"}, "along_the_path": {"before": {"eV_against_the_top_on_the_structures_mesh": -0.82, "parting_C3–H5_Å": 1.1, "forming_H5–O6_Å": 2.57, "bonded": "C to 4 Ru; C to 2 Ru; C to 1 Ru; O to 2 Ru"}, "top": {"eV_against_the_top_on_the_structures_mesh": 0.0, "parting_C3–H5_Å": 1.38, "forming_H5–O6_Å": 1.29, "bonded": "C to 4 Ru; C to 2 Ru; C to 1 Ru; O to 2 Ru"}, "after": {"eV_against_the_top_on_the_structures_mesh": -1.01, "parting_C3–H5_Å": 3.08, "forming_H5–O6_Å": 0.98, "bonded": "C to 4 Ru; C to 2 Ru (×2); O to 2 Ru"}}, "at_the_top": {"bonds_to_the_slab_Å": {"C1–Ru(s)": [2.09, 2.17, 2.21, 2.29], "C2–Ru(s)": [2.11, 2.22], "C3–Ru(s)": [2.17], "O6–Ru(s)": [1.99, 2.02]}, "own_bonds_Å": {"C1–C2": 1.38, "C2–C3": 1.43, "C3–H4": 1.1, "C3–H5": 1.38}, "bader_charge_e": -1.53, "bader_charges_e": {"C1": -0.47, "C2": -0.3, "C3": -0.3, "H4": 0.06, "H5": 0.38, "O6": -0.9}, "work_function_eV": {"clean": 4.87, "with_it": 4.9}, "d_band_centre_of_the_bonded_atoms_when_clean_eV": -1.44, "largest_move_of_a_slab_atom_Å": 0.12, "wavenumbers_cm-1": "1528i 159 237 294 318 360 370 407 425 548 583 720 918 993 1091 1296 1394 2979", "structure_Å": "C1 0.00 0.00 0.14; C2 -1.10 -0.78 0.45; C3 -1.54 -2.02 1.00; H4 -2.04 -2.04 1.98; H5 -0.29 -2.60 1.11; O6 0.99 -2.73 1.09; Ru(s) -0.72 1.23 -1.49; Ru(s) -0.43 -1.48 -1.55; Ru(s) 1.50 1.43 -0.12; Ru(s) 1.80 -1.27 -0.06; Ru(s) -2.86 -0.41 -0.66; Ru(s) -2.45 -3.07 -0.67; Ru(s) 2.07 -3.92 -0.08"}}, "run_times": ["a search for a fragment's poses with the learned potential PET-MAD (85 atoms): 767 s on 16 vCPUs (Intel Xeon).", "a search for a step's saddles with the learned potential PET-MAD (86 atoms): 740 s on 16 vCPUs (Intel Xeon).", "rev-vdW-DF2 search for a saddle and its ends in our DFT code, with the learned potential PET-MAD choosing the steps, 2 runs (86 atoms): 575 to 794 s each on 16 vCPUs (AMD EPYC).", "rev-vdW-DF2 relaxation of a slab in our DFT code (80 atoms): 45 s on 16 vCPUs (AMD EPYC).", "rev-vdW-DF2 single point on a slab in our DFT code, with a search for lower electronic states, 3 runs (80 to 86 atoms): 29 to 532 s each on 16 vCPUs (AMD EPYC, Intel Xeon).", "r²SCAN+rVV10 single point on a slab in our DFT code, with a search for lower electronic states, 2 runs (80 to 86 atoms): 156 to 798 s each on 16 vCPUs (AMD EPYC, Intel Xeon).", "optB88-vdW single point on a slab in our DFT code, with a search for lower electronic states, 2 runs (80 to 86 atoms): 54 to 94 s each on 16 vCPUs (AMD EPYC, Intel Xeon).", "RPBE single point on a slab in our DFT code, with a search for lower electronic states, 2 runs (80 to 86 atoms): 37 to 157 s each on 16 vCPUs (AMD EPYC, Intel Xeon).", "searches for saddles and their ends with a learned potential, and not DFT (86 atoms): 24 s on one shared H100.", "rev-vdW-DF2 force constants of an adsorbate by finite differences in our DFT code (86 atoms): 1,075 s on 16 vCPUs (Intel Xeon)."]}